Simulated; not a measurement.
{"series": "Al(MeCp)(CH3)* → Al(CH3)* + (MeCp)* (MeCp is methylcyclopentadienyl, C6H7), on the clean faces of conductors", "what_changes": "the face", "about": "These values are gathered from the members' own records, and the series may have further members that aren't given here. A pair of members is compared in the methods that have both. The methods disagree on it if two put it in opposite orders, each by more than any stated margin, and it's otherwise too close to tell if one is within that margin. Signs are counted likewise. A percentage is null where the mean size is within the margin. Agreement between methods doesn't show that they're right.", "quantities": [{"quantity": "the reaction's energy, in eV", "methods_and_checks": ["Plane-wave PAW DFT. rev-vdW-DF2 made the structures and vibrations, from starts that learned potentials proposed, and r²SCAN+rVV10, optB88-vdW and RPBE are single points on those structures. optB88-vdW is close kin to rev-vdW-DF2, so their agreement shows little, and RPBE has no dispersion, so it binds large fragments too weakly. A star marks what is adsorbed. Each fragment is alone in its cell on a clean face, where a film that grows is crowded and rough. Energies are electronic, with no zero-point energy unless they say so. Against 9 binding energies of H, O and small molecules on Ru, Rh and Ir, derived from measurements, the mean absolute error was 0.33 eV (29% of the mean size) in rev-vdW-DF2, 0.49 (43%) in r²SCAN+rVV10, 0.33 (29%) in optB88-vdW and 0.29 (25%) in RPBE. In rev-vdW-DF2, all of them were too strong. RPBE's error is mostly that of NH₃ and two alkanes, which it binds too weakly or not at all. In rev-vdW-DF2, 7 differences between them of over 0.2 eV (0.61 on average) were 25% off, and 100% had the right sign. So rev-vdW-DF2 missed our pass mark (0.2 eV and 25%, with differences under 50% off and 85% right in sign). Trends between faces are barely tested. No measured case had a halogen, a precursor or a large ligand, or was on Mo or a compound. In all 26 whole reactions that were checked against tabulated enthalpies (of metal halides, carbonyls and RuO₄), all four methods put the way from the gaseous precursor to the film too far uphill, by a mean 1.6 to 1.9 eV a molecule (47% to 57% of the mean size). Their spread doesn't show this error, and how it's shared among the steps is unknown."], "members": [{"member": "Al₃Sc(111)", "rev-vdW-DF2": -0.87, "r²SCAN+rVV10": -0.93, "optB88-vdW": -0.81, "RPBE": -0.92}, {"member": "D0₂₃-ZrAl₃(110)", "rev-vdW-DF2": -0.23, "r²SCAN+rVV10": -0.29, "optB88-vdW": -0.22, "RPBE": -0.41}], "agreement": {"margin": 0.05, "all methods but RPBE": {"on_each_member's_sign": {"agree": 2, "disagree": 0}, "on_each_pair's_order": {"agree": 1, "disagree": 0}}, "all methods": {"on_each_member's_sign": {"agree": 2, "disagree": 0}, "on_each_pair's_order": {"agree": 1, "disagree": 0}}, "r²SCAN+rVV10 against rev-vdW-DF2": {"on_each_member's_sign": {"agree": 2, "disagree": 0}, "on_each_pair's_order": {"agree": 1, "disagree": 0}, "mean_difference": -0.06, "mean_absolute_difference_as_percent_of_the_mean_size": 10.9, "mean_absolute_difference_in_changes_between_members_as_percent_of_their_mean_size": 0.0}, "optB88-vdW against rev-vdW-DF2": {"on_each_member's_sign": {"agree": 2, "disagree": 0}, "on_each_pair's_order": {"agree": 1, "disagree": 0}, "mean_difference": 0.035, "mean_absolute_difference_as_percent_of_the_mean_size": 6.4, "mean_absolute_difference_in_changes_between_members_as_percent_of_their_mean_size": 7.8}, "RPBE against rev-vdW-DF2": {"on_each_member's_sign": {"agree": 2, "disagree": 0}, "on_each_pair's_order": {"agree": 1, "disagree": 0}, "mean_difference": -0.115, "mean_absolute_difference_as_percent_of_the_mean_size": 20.9, "mean_absolute_difference_in_changes_between_members_as_percent_of_their_mean_size": 20.3}}}, {"quantity": "the barrier, as the rise from the reactants to the highest of them, the top and the products, in eV", "methods_and_checks": ["Plane-wave PAW DFT. rev-vdW-DF2 made the structures and vibrations, from starts that learned potentials proposed, and r²SCAN+rVV10, optB88-vdW and RPBE are single points on those structures. optB88-vdW is close kin to rev-vdW-DF2, so their agreement shows little, and RPBE has no dispersion, so it binds large fragments too weakly. A star marks what is adsorbed. Each fragment is alone in its cell on a clean face, where a film that grows is crowded and rough. Energies are electronic, with no zero-point energy unless they say so. Against 15 barriers of small molecules on Ru, Rh, Ir and NiAl, derived from measurements (three are those of functionals that match molecular beams, one of them RPBE), the mean absolute error was 0.41 eV (46% of the mean size) in rev-vdW-DF2, 0.50 (55%) in r²SCAN+rVV10, 0.35 (39%) in optB88-vdW and 0.16 (18%) in RPBE. On average rev-vdW-DF2 put the 7 from the gas 0.56 eV (77%) too low, the 5 splittings on the surface 0.29 eV (31%) too low and the 3 recombinations 0.28 eV (22%) too high. In rev-vdW-DF2, 29 differences between them of over 0.2 eV (0.87 on average) were 58% off, and 86% had the right sign. So rev-vdW-DF2 missed our pass mark (0.2 eV and 25%, with differences under 50% off and 85% right in sign). RPBE met it. Trends between faces are barely tested. No measured case had a halogen, a precursor or a large ligand, or was on Mo or a silicide. In all 26 whole reactions that were checked against tabulated enthalpies (of metal halides, carbonyls and RuO₄), all four methods put the way from the gaseous precursor to the film too far uphill, by a mean 1.6 to 1.9 eV a molecule (47% to 57% of the mean size). Their spread doesn't show this error, and how it's shared among the steps is unknown."]}]}